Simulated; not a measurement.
{"formula": "KAl3(SO4)2(OH)6", "space_group": "R-3m", "property": "relaxed structure and ground state", "method": {"name": "optB86b-vdW", "program": "VASP 6.6.1", "in_general": "The crystal is relaxed with density functional theory in VASP, a plane-wave PAW code, using optB86b-vdW, a nonlocal van der Waals functional, with spin. DFT starts from a learned potential's guess (PET-MAD or PET-OMat) where that lies near the starting structure, and from the starting structure too where the guess goes far. A few collinear magnetic orders are tried wherever a moment survives, and the relaxation keeps the starting symmetry unless such an order lowers it. All this is at 0 K, for perfectly ordered crystals, without zero-point energy, spin–orbit coupling or a Hubbard U. VASP gives the energies, forces and stresses, and our own optimiser moves the atoms and the cell, with the stress corrected for the finite cutoff."}, "structure": {"cell": {"a": 7.02, "c": 17.118}, "sites": [["K", "3a", 0, 0, 0], ["Al", "9d", 0.5, 0, 0.5], ["H", "18h", 0.1358, 0.8642, 0.5539], ["S", "6c", 0, 0, 0.3056], ["O", "6c", 0, 0, 0.3918], ["O", "18h", 0.116, 0.884, 0.724], ["O", "18h", 0.1262, 0.8738, 0.1399]], "relaxed_in": "optB86b-vdW", "starting_structure": "a measured one from the Crystallography Open Database", "before_relaxation": {"space_group": "R-3m", "cell": {"a": 7.02, "c": 17.223}, "sites": [["K", "3a", 0, 0, 0], ["Al", "9d", 0.5, 0, 0.5], ["H", "18h", 0.1593, 0.8407, 0.5467], ["S", "6c", 0, 0, 0.3029], ["O", "6c", 0, 0, 0.3871], ["O", "18h", 0.1155, 0.8845, 0.7266], ["O", "18h", 0.1259, 0.8741, 0.1426]]}}, "values": {"volume_Å3_per_atom": 9.37, "density_g_per_cm3": 2.82, "formation_energy_eV_per_atom": -1.946, "band_gap_eV": 5.68, "least_direct_gap_eV": 6.17, "magnetic_order": "none"}, "measured": ["Measured at an unlisted temperature: a = 7.020 Å and c = 17.223 Å (Neues Jahrbuch für Mineralogie, Monatshefte, page 406, 1976; COD 9009284). The relaxed volume is 0.6% smaller. In the measured cell, the relaxed fractional coordinates put every atom but H within 0.09 Å of its measured place, and every H within 0.32 Å. A measured place of H is often rough, above all where it was found with X-rays, which hardly see H and put it too near the atom that it is bonded to."], "notes_on_the_results": {"notes": ["Relaxed KAl₃(SO₄)₂(OH)₆: space group R-3m, 26 atoms in the primitive cell, 9.37 Å³ per atom, 2.82 g/cm³", "Neighbours: K has 12 O (6 at 2.82 and 6 at 2.84 Å) [distorted KO₁₂ icosahedron]. Al has 6 O (4 at 1.89 and 2 at 1.97 Å) [AlO₆ octahedron]. H has 1 O at 0.98 Å, and faces 1 O at 1.90 Å (O–H···O 179°). S has 4 O (1 at 1.47 and 3 at 1.50 Å). O1 has 1 S at 1.47 Å. O2 has 1 S at 1.50 Å, 1 Al at 1.97 Å (S–O–Al 128°) and 1 K at 2.82 Å. O3 has 1 H at 0.98 Å, 2 Al at 1.89 Å (Al–O–Al 137°) and 1 K at 2.84 Å. The shortest K–Al distance is 3.50 Å and Al–Al 3.51 Å.", "DFT ends in this structure both from the starting structure and from a learned potential's guess.", "Formation energy: −1.946 eV per atom, from bcc K (space group Im-3m), fcc Al (space group Fm-3m), H₂ molecules, orthorhombic S₈ (space group Fddd) and O₂ molecules.", "Magnetism: no moments survive from a start with parallel spins.", "Band gap (optB86b-vdW): 5.68 eV, indirect, from the zone-boundary point k = (0.5, 0, 0.5) to Γ. The least direct gap is 6.17 eV, at Γ. Here k is in the reciprocal axes of the conventional cell."]}, "run_times": {"this_calculation": ["VASP, optB86b-vdW single point, 3 runs (26 atoms): from 39 s (3×3×3 k-mesh, spin-polarised, light settings) to 75 s (108 k-points) on 32 vCPUs, summing to 2.6 min.", "The learned potential PET-OMat, finite-difference Hessian to precondition DFT's relaxation, 2 runs (26 atoms): 16 to 19 s each on 4 vCPUs (Intel Xeon).", "VASP, optB86b-vdW relaxation, 2 runs (26 atoms): 2.2 min (3×3×3 k-mesh, 4 steps) and 4.3 min (16 k-points, 14 steps) on 32 vCPUs.", "VASP, optB86b-vdW single point with band energies (26 atoms, 50 k-points, bands at 41 k-points): 99 s on 32 vCPUs (AMD EPYC).", "Together these used 5.8 vCPU-hours."]}}